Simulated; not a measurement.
{"formula": "LaPO", "space_group": "Cmcm", "property": "electric field gradients and quadrupole couplings", "method": {"name": "r²SCAN", "program": "dft", "known_error": "In our tests on 74 crystals, 83 quadrupole couplings of various elements lay typically 10% from the measured ones, and within 25% four times in five, though small ones can be far off."}, "notes": ["The gradients are for atoms at rest. Vzz is the tensor's principal value of largest size. A coupling is the size of eQVzz/h, for the isotope's tabulated quadrupole moment Q (Stone, IAEA, INDC(NDS)-0833, 2021)."], "caution": "Some of these results are doubtful; see the notes after them.", "structure": {"cell": {"a": 4.144, "b": 13.804, "c": 3.988}, "sites": [["La", "4c", 0, 0.1609, 0.25], ["P", "4c", 0, 0.4612, 0.25], ["O", "4c", 0, 0.7452, 0.25]], "relaxed_in": "r²SCAN", "starting_structure": "a calculated one from the Alexandria database"}, "values": {"sites": {"La": {"Vzz_1e21_V_per_m2": 6.88, "asymmetry": 0.33, "Vzz_axis": "along b", "isotope": "139La", "quadrupole_coupling_size_MHz": 34.3, "highest_NQR_line_MHz": 7.26}, "P": {"Vzz_1e21_V_per_m2": 9.71, "asymmetry": 0.23}, "O": {"Vzz_1e21_V_per_m2": 0.81, "asymmetry": 0.25, "isotope": "17O", "quadrupole_coupling_size_MHz": 0.502, "highest_NQR_line_MHz": 0.149}}}, "ground_state": {"method": "r²SCAN", "program": "dft", "energy_above_hull_meV_per_atom": 17, "magnetic_order": "none"}, "notes_on_the_results": {"notes": ["At P and O, a coarser mesh of k-points may change the gradient by up to a quarter, or by 0.04 × 10²¹ V/m² where it is small."]}, "run_times": {"this_property": ["r²SCAN single point with electric field gradients (6 atoms, 3,528 k-points): 14 s on 16 vCPUs (AMD EPYC).", "r²SCAN single point with electric field gradients (6 atoms, 1,650 k-points): 22 s on 4 vCPUs (AMD EPYC).", "Together these used 5.2 vCPU-minutes."]}}